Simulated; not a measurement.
{"material": "amorphous BInO₃ on 4H-SiC", "family": "amorphous insulators on GaN and silicon carbide", "design": {"channel": "4H-SiC", "host": "B", "guest": "In", "share": 0.5, "nitrogen": 0}, "what": "one cell of amorphous BInO₃", "formula": "In25B25O75", "method": "Quenched from the melt with the learned potential PET-MAD, which also gave the vibrations, and relaxed with its cell in r²SCAN (our DFT code). The gap with vibrations is from one snapshot, so its difference from the gap at rest is noisy. A gap is at Γ. It passes over one filled level for every 20 anions, and up to as many empty ones that are spread over fewer than ten atoms. The optical permittivity is from r²SCAN in VASP.", "check_against_measurements": {"summary": "Barriers for holes were compared with 18 photoemission values from three groups, mostly of simple oxides on GaN. A change of insulator within one group's values was 0.63 eV off, against 1.03 eV for predicting no change, but among the metal oxides alone it was hardly better than predicting no change. Barriers for electrons failed the same check (1.6 eV off, no better than no change), and oxynitrides, the interface's own dipole and the other properties are unchecked.", "properties": {"barrier for holes": {"bar": "missed, with an error in a change of 0.63 eV, where 0.5 was allowed and predicting no change gives 1.03", "least_change_taken_as_resolved": "0.65 eV"}}, "failed": {"barrier for electrons": "an error in a change of 1.63 eV, against a bar of 0.50 and 1.60 for predicting no change"}}, "known_limit": "Against 12 measured cases on GaN and SiC, ten of this method's conduction edges were within about 0.8 eV, as often high as low. MgO's was about 3 eV too low, and that of an oxide of Al and Ti 1.5 eV too high. So a change in the barrier for electrons between insulators was no better than predicting none.", "caveats": ["By our own rule, a cell is partly crystallised if its cations' strongest Bragg peak is over half a perfect crystal's. Glassy ones have 0.15 to 0.4 of it, and some lie between.", "The hybrid's gaps of these glasses can miss those of real films by about 2 eV either way. Silica's is 9.9 eV against a measured 8.9 (Afanas'ev and Stesmans, 2000), and MgO's barriers on GaN are 2.3 eV for holes and 0.1 for electrons, against a measured 1.2 and 2.8 (Supardan and colleagues, 2019)."], "quench_ps": 15.0, "partly_crystallised": false, "density_g_cm3": 4.591, "optical_permittivity_zz": 3.135, "gap_ev": {"r2scan": 2.686, "hse06": 3.777, "dielectric_dependent_pbe0": 5.195, "dielectric_dependent_pbe0_with_vibrations": 4.821}, "cations": {"B": {"anions_around": 3.08, "median_bond_angstrom": 1.374}, "In": {"anions_around": 5.6, "median_bond_angstrom": 2.163}}, "largest_force_left_ev_angstrom": 0.022, "structure_from_learned_potential": {"lattice_angstrom": [[11.643, 0.0, 0.0], [0.0, 11.643, 0.0], [0.0, 0.0, 11.643]], "sites_fractional": [["O", 0.1351, 0.9933, 0.3408], ["O", 0.3897, 0.4003, 0.6086], ["O", 0.7095, 0.9971, 0.5476], ["O", 0.7473, 0.6605, 0.9753], ["B", 0.1809, 0.8928, 0.0204], ["In", 0.8572, 0.2644, 0.5582], ["B", 0.1553, 0.08, 0.6672], ["B", 0.6616, 0.3082, 0.7676], ["O", 0.6978, 0.2363, 0.4678], ["O", 0.7793, 0.641, 0.2251], ["In", 0.095, 0.3294, 0.7061], ["In", 0.2158, 0.3041, 0.1554], ["In", 0.8195, 0.0939, 0.7581], ["O", 0.5887, 0.566, 0.8815], ["O", 0.9233, 0.7596, 0.8128], ["O", 0.4827, 0.2203, 0.3869], ["O", 0.5596, 0.85, 0.1819], ["B", 0.849, 0.5081, 0.6917], ["B", 0.1397, 0.3845, 0.4226], ["B", 0.9638, 0.1714, 0.1203], ["O", 0.2836, 0.1753, 0.4029], ["In", 0.1206, 0.1432, 0.4478], ["B", 0.3413, 0.4489, 0.946], ["B", 0.9285, 0.0668, 0.9632], ["O", 0.1148, 0.3569, 0.3106], ["B", 0.2317, 0.0081, 0.2777], ["In", 0.9622, 0.5458, 0.4941], ["B", 0.6047, 0.9824, 0.9926], ["O", 0.2651, 0.9802, 0.0178], ["O", 0.9609, 0.8993, 0.4876], ["O", 0.9909, 0.0721, 0.0616], ["O", 0.8185, 0.4243, 0.0584], ["O", 0.5611, 0.2944, 0.0949], ["B", 0.9621, 0.6617, 0.7637], ["O", 0.5391, 0.6484, 0.401], ["In", 0.4641, 0.2149, 0.9562], ["O", 0.1683, 0.839, 0.9189], ["O", 0.5742, 0.5775, 0.5849], ["B", 0.2831, 0.4239, 0.5722], ["In", 0.4648, 0.521, 0.7394], ["O", 0.4518, 0.1616, 0.7933], ["O", 0.2673, 0.43, 0.0377], ["O", 0.6918, 0.841, 0.3285], ["B", 0.5252, 0.8237, 0.8723], ["B", 0.6537, 0.6589, 0.9028], ["In", 0.1046, 0.8159, 0.4059], ["In", 0.3036, 0.8993, 0.7995], ["O", 0.7154, 0.2277, 0.6996], ["In", 0.1305, 0.5223, 0.9382], ["O", 0.0957, 0.6585, 0.502], ["O", 0.3016, 0.1833, 0.0339], ["O", 0.5032, 0.1374, 0.5989], ["O", 0.1806, 0.8182, 0.6922], ["O", 0.2828, 0.808, 0.4346], ["O", 0.204, 0.4639, 0.6526], ["O", 0.5867, 0.3796, 0.7128], ["O", 0.6319, 0.7675, 0.8617], ["O", 0.5679, 0.0866, 0.0339], ["In", 0.0474, 0.8934, 0.7815], ["O", 0.0593, 0.371, 0.8744], ["In", 0.8822, 0.6021, 0.0796], ["B", 0.2674, 0.0805, 0.078], ["In", 0.6805, 0.1584, 0.1516], ["O", 0.4647, 0.8979, 0.4471], ["O", 0.8347, 0.6687, 0.4261], ["O", 0.9251, 0.5323, 0.313], ["O", 0.6844, 0.3124, 0.8839], ["B", 0.4548, 0.0925, 0.7004], ["O", 0.6611, 0.8132, 0.609], ["O", 0.3586, 0.3106, 0.2626], ["O", 0.2499, 0.4112, 0.4583], ["O", 0.0658, 0.613, 0.7891], ["O", 0.0411, 0.2607, 0.1244], ["O", 0.0523, 0.3752, 0.5045], ["In", 0.5257, 0.3839, 0.2555], ["O", 0.3749, 0.6502, 0.6432], ["O", 0.0365, 0.5221, 0.0863], ["O", 0.859, 0.1921, 0.1661], ["In", 0.5635, 0.0584, 0.4489], ["B", 0.6256, 0.9089, 0.2586], ["O", 0.1783, 0.1905, 0.6308], ["O", 0.7031, 0.9594, 0.7522], ["B", 0.6853, 0.926, 0.6433], ["O", 0.926, 0.9702, 0.8974], ["O", 0.4417, 0.3936, 0.9224], ["O", 0.5246, 0.927, 0.9274], ["O", 0.8646, 0.1578, 0.9243], ["In", 0.539, 0.3085, 0.553], ["B", 0.0249, 0.8048, 0.1487], ["B", 0.9816, 0.0017, 0.5594], ["O", 0.9362, 0.2474, 0.7177], ["In", 0.9334, 0.3774, 0.2169], ["B", 0.5605, 0.5539, 0.4716], ["B", 0.7451, 0.2838, 0.3695], ["B", 0.3569, 0.8867, 0.3952], ["O", 0.3352, 0.9582, 0.3011], ["O", 0.1652, 0.0401, 0.7756], ["O", 0.1141, 0.0089, 0.5772], ["In", 0.7934, 0.8411, 0.4699], ["B", 0.845, 0.6202, 0.3193], ["O", 0.5628, 0.5304, 0.156], ["O", 0.8996, 0.6174, 0.67], ["In", 0.4949, 0.7514, 0.558], ["O", 0.4134, 0.9835, 0.6916], ["O", 0.124, 0.8671, 0.1188], ["O", 0.8408, 0.4467, 0.591], ["O", 0.6854, 0.2969, 0.271], ["O", 0.2265, 0.0887, 0.1885], ["B", 0.369, 0.2331, 0.354], ["In", 0.8101, 0.833, 0.9378], ["O", 0.9524, 0.1124, 0.4996], ["O", 0.5618, 0.4445, 0.4263], ["O", 0.932, 0.9864, 0.6696], ["In", 0.63, 0.439, 0.0079], ["O", 0.0127, 0.7712, 0.2586], ["O", 0.7143, 0.9543, 0.0195], ["In", 0.8803, 0.3398, 0.8972], ["In", 0.1988, 0.6512, 0.6491], ["In", 0.6024, 0.6864, 0.2364], ["O", 0.3041, 0.5296, 0.868], ["O", 0.8577, 0.3146, 0.3755], ["O", 0.6263, 0.0289, 0.2759], ["O", 0.4298, 0.7767, 0.8327], ["O", 0.8288, 0.4804, 0.7998], ["O", 0.9425, 0.7754, 0.0659]]}, "structure_after_r2scan": {"lattice_angstrom": [[11.537, -0.164, 0.056], [-0.164, 11.598, 0.141], [0.056, 0.141, 11.738]], "sites_fractional": [["O", 0.1424, 0.9899, 0.3391], ["O", 0.3906, 0.4015, 0.6137], ["O", 0.7091, 0.0045, 0.533], ["O", 0.7345, 0.6654, 0.9904], ["B", 0.2051, 0.8742, 0.02], ["In", 0.8541, 0.2697, 0.5613], ["B", 0.1437, 0.089, 0.6652], ["B", 0.6493, 0.2983, 0.7593], ["O", 0.6897, 0.2414, 0.4668], ["O", 0.7726, 0.6234, 0.2329], ["In", 0.0876, 0.3163, 0.7247], ["In", 0.2406, 0.267, 0.1363], ["In", 0.8118, 0.084, 0.7561], ["O", 0.588, 0.5882, 0.8703], ["O", 0.933, 0.7579, 0.8248], ["O", 0.4818, 0.2314, 0.3743], ["O", 0.5494, 0.8582, 0.1861], ["B", 0.8335, 0.5091, 0.6974], ["B", 0.122, 0.3763, 0.4623], ["B", 0.9719, 0.1777, 0.1208], ["O", 0.2863, 0.1634, 0.3935], ["In", 0.1159, 0.1424, 0.4384], ["B", 0.3322, 0.4563, 0.9424], ["B", 0.9202, 0.0693, 0.9621], ["O", 0.0984, 0.3215, 0.3626], ["B", 0.2449, 0.0039, 0.2825], ["In", 0.9517, 0.5576, 0.5087], ["B", 0.6236, 0.9827, 0.9872], ["O", 0.3011, 0.9515, 0.0281], ["O", 0.9608, 0.9022, 0.4842], ["O", 0.9906, 0.0853, 0.0531], ["O", 0.7891, 0.4233, 0.0376], ["O", 0.5506, 0.3003, 0.0913], ["B", 0.9579, 0.6573, 0.7754], ["O", 0.5382, 0.662, 0.3956], ["In", 0.4858, 0.2165, 0.9404], ["O", 0.1907, 0.835, 0.9137], ["O", 0.5655, 0.5836, 0.5771], ["B", 0.2786, 0.418, 0.5927], ["In", 0.4748, 0.5164, 0.7358], ["O", 0.4571, 0.1833, 0.7771], ["O", 0.2637, 0.4072, 0.03], ["O", 0.7123, 0.852, 0.2972], ["B", 0.5929, 0.8711, 0.808], ["B", 0.662, 0.6762, 0.8959], ["In", 0.1106, 0.8163, 0.4188], ["In", 0.3273, 0.8771, 0.7872], ["O", 0.7047, 0.2154, 0.6996], ["In", 0.116, 0.5045, 0.9548], ["O", 0.0957, 0.6603, 0.52], ["O", 0.3282, 0.1578, 0.0222], ["O", 0.4872, 0.1451, 0.5849], ["O", 0.1841, 0.8143, 0.6956], ["O", 0.2896, 0.8055, 0.4493], ["O", 0.2075, 0.4521, 0.6807], ["O", 0.5962, 0.3829, 0.6985], ["O", 0.6772, 0.7816, 0.8418], ["O", 0.5868, 0.088, 0.025], ["In", 0.0531, 0.8979, 0.7812], ["O", 0.0423, 0.3546, 0.8906], ["In", 0.8655, 0.5801, 0.0871], ["B", 0.2979, 0.0555, 0.0759], ["In", 0.6829, 0.1738, 0.1468], ["O", 0.4715, 0.9028, 0.4602], ["O", 0.8305, 0.67, 0.4248], ["O", 0.9267, 0.5296, 0.3273], ["O", 0.6548, 0.3024, 0.8778], ["B", 0.4336, 0.1122, 0.69], ["O", 0.6754, 0.8117, 0.5861], ["O", 0.3462, 0.3217, 0.2644], ["O", 0.2356, 0.4046, 0.4843], ["O", 0.0547, 0.597, 0.8022], ["O", 0.0636, 0.2467, 0.1545], ["O", 0.0337, 0.3903, 0.5407], ["In", 0.5242, 0.3897, 0.2512], ["O", 0.3709, 0.6494, 0.6693], ["O", 0.02, 0.4957, 0.1062], ["O", 0.8666, 0.2123, 0.1564], ["In", 0.5619, 0.0702, 0.4418], ["B", 0.6278, 0.9187, 0.2486], ["O", 0.1689, 0.1988, 0.6209], ["O", 0.666, 0.9561, 0.7299], ["B", 0.6816, 0.9245, 0.6179], ["O", 0.9273, 0.9717, 0.8996], ["O", 0.4347, 0.4116, 0.9037], ["O", 0.5563, 0.9341, 0.9046], ["O", 0.8417, 0.1484, 0.9253], ["In", 0.5346, 0.3172, 0.5441], ["B", 0.0392, 0.7868, 0.1558], ["B", 0.9743, 0.0014, 0.5607], ["O", 0.9218, 0.2436, 0.724], ["In", 0.9645, 0.3728, 0.2439], ["B", 0.5557, 0.5653, 0.4629], ["B", 0.7419, 0.2871, 0.3685], ["B", 0.3652, 0.8857, 0.4073], ["O", 0.346, 0.9534, 0.3101], ["O", 0.1321, 0.0627, 0.7764], ["O", 0.1071, 0.0108, 0.5798], ["In", 0.7954, 0.8465, 0.4478], ["B", 0.8425, 0.6123, 0.3251], ["O", 0.5516, 0.5383, 0.1488], ["O", 0.8908, 0.6199, 0.6825], ["In", 0.4938, 0.7538, 0.5734], ["O", 0.36, 0.0199, 0.69], ["O", 0.139, 0.8474, 0.1141], ["O", 0.8221, 0.4526, 0.5966], ["O", 0.6872, 0.3055, 0.2685], ["O", 0.2477, 0.0736, 0.1818], ["B", 0.3652, 0.2363, 0.3489], ["In", 0.8307, 0.8255, 0.9622], ["O", 0.9461, 0.1135, 0.505], ["O", 0.5577, 0.4558, 0.4188], ["O", 0.9179, 0.9747, 0.6686], ["In", 0.6134, 0.4535, 0.9968], ["O", 0.0275, 0.7645, 0.2676], ["O", 0.7256, 0.9463, 0.0299], ["In", 0.8578, 0.3318, 0.897], ["In", 0.1931, 0.64, 0.6705], ["In", 0.6003, 0.6928, 0.229], ["O", 0.2836, 0.5493, 0.8909], ["O", 0.857, 0.3105, 0.3801], ["O", 0.626, 0.0383, 0.2712], ["O", 0.4956, 0.8244, 0.7483], ["O", 0.8116, 0.4755, 0.8039], ["O", 0.9533, 0.7499, 0.0778]]}, "run_times": ["r²SCAN and HSE06 on the channel's crystal in our DFT code (8 atoms): 8 s on 16 vCPUs (Intel Xeon).", "melt, quench and vibrations of the glass with PET-MAD, 6 runs (125 atoms): 1,385 to 3,505 s each on 4 vCPUs (AMD EPYC, Intel Xeon).", "r²SCAN relaxation of the glass in our DFT code, 6 runs (125 atoms): 205 to 581 s each on 16 vCPUs (AMD EPYC, Intel Xeon).", "levels of the glass in our DFT code, once with HSE06 and twice with dielectric-dependent PBE0, 6 runs (125 atoms): 385 to 1,865 s each on 16 vCPUs (AMD EPYC, Intel Xeon).", "melt and quench of the insulator on the channel with PET-MAD, 10 runs (295 atoms): 1,582 to 6,451 s each on 16 vCPUs (AMD EPYC).", "r²SCAN relaxation of the stack in our DFT code, 10 runs (391 atoms): 190 to 1,084 s each on 16 vCPUs (AMD EPYC, Intel Xeon)."]}